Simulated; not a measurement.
{"formula": "MgNiMnF6", "space_group": "P-31c", "property": "orbital make-up of the electronic states", "method": {"name": "r²SCAN+U (U = 2.4 eV on Ni and 1.7 eV on Mn), with Löwdin's projections of the states", "program": "our DFT code", "known_error": "In our tests on eleven compounds of Cr to Ni, VASP's U, which acts on other orbitals than our DFT code's, gave the d states 1 to 9 points more of the valence edge, in one made the lowest empty state another band's, and moved the d states' centre up by up to 0.4 eV and the anion's p down by up to 0.6 in the five where those were compared, while another choice of orbitals often changes a share by 10 to 60% of itself."}, "notes": ["Our DFT code projects the states on free atoms' orbitals, made orthogonal by Löwdin's method, and our own script averages over energy, so counts and shares are approximate.", "A shell's centre is the mean energy of the middle 80% of its filled states, over all its element's atoms, and its marks are the means around their 10% and 90% points. Its count includes its share of the bonds, so a formally empty shell has one too.", "What a shell has below the lowest energy that is counted, as in the 2s bands of N, O and F, is left out, so its count can be short.", "Energies are from the valence-band top, and states are counted down to −12 eV. A shell may have gaps between its marks, so its centre is a mean and needn't be a level. Weight in a distant band can pull a mark far out, and the centre too.", "The U lowers the filled states of the shell that it acts on and raises the empty ones, so these figures depend on its size.", "The shares of the highest filled and the lowest empty state are means over any states that are degenerate with them. Those within 0.3 eV can differ, since a flatter band nearby can outweigh that state.", "The rest of the states lies in shells that aren't named, such as most elements' outer s, or in no orbital, as between the atoms. Most metals' empty p shells aren't projected on, so their neighbours' counts and shares take in part of that weight.", "The remaining notes are on the crystal's structure and ground state.", "In our tests on five chlorides and bromides, the gap in r²SCAN with a U was up to 1.5 eV too narrow. We have tested no fluoride, whose gap may be several eV too narrow.", "r²SCAN+U can choose the wrong magnetic order, or give one to a crystal that really has none."], "values": {"filled_shells": {"Ni 3d": {"electrons_per_atom": 8.2, "centre_eV": -2.69, "lower_mark_eV": -5.8, "upper_mark_eV": -1.4}, "Mn 3d": {"electrons_per_atom": 5.1, "centre_eV": -1.45, "lower_mark_eV": -4.7, "upper_mark_eV": -0.1}, "F 2p": {"electrons_per_atom": 5.8, "centre_eV": -4.17, "lower_mark_eV": -5.8, "upper_mark_eV": -2.4}}, "shares_within_0.3_eV_of_the_valence_band_top_percent": {"Mn 3d": 70, "F 2p": 24, "Ni 3d": 3, "the rest": 3}, "shares_within_0.3_eV_of_the_conduction_band_bottom_percent": {"Ni 3d": 88, "F 2p": 9, "the rest": 3}, "shares_of_the_highest_filled_state_percent": {"Mn 3d": 68, "F 2p": 28, "Ni 3d": 3, "the rest": 2}, "shares_of_the_lowest_empty_state_percent": {"Ni 3d": 87, "F 2p": 7, "the rest": 6}, "other_spins_edge_below_the_valence_band_top_eV": 1.52, "other_spins_edge_above_the_conduction_band_bottom_eV": 0.67, "top_and_bottom_have_opposite_spins": false}, "structure": {"cell": {"a": 5.13, "c": 9.163}, "sites": [["Mg", "2c", "1/3", "2/3", 0.25], ["Ni", "2d", "2/3", "1/3", 0.25], ["Mn", "2b", 0, 0, 0], ["F", "12i", 0.0037, 0.3458, 0.1333]], "relaxed_in": "r²SCAN+U (U = 2.4 eV on Ni and 1.7 eV on Mn)", "starting_structure": "a calculated one from the Alexandria database"}, "ground_state": {"method": "r²SCAN+U", "program": "our DFT code", "energy_above_hull_meV_per_atom": 15, "magnetic_order": "ferrimagnetic"}, "run_times": {"this_property": ["Our DFT code, r²SCAN+U single point with density of states (18 atoms, 108 k-points, 1,014-point k-mesh for the density of states, spin-polarised): 35 s on 16 vCPUs (AMD EPYC)."]}}